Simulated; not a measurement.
{"formula": "Ge4Te3Se", "space_group": "R3m", "property": "point defect", "of": {"defect": "Ga on Ge's site", "site": ["Ge", "9b", 0.1575, 0.8425, 0.3335]}, "method": {"name": "r²SCAN+rVV10 supercell at one k-point, searched from several starting structures in PBEsol, corrected for its size, and set against HSE06's band edges", "program": "VASP 6.6.1, with our DFT code for the band edges and the permittivity, and pydefect 0.10.1 for the correction", "known_error": "Twenty donors' levels were 0.15 eV from measured ones on average, but the seven deeper than 0.1 eV were 0.4 off and the worst 1.4; formation energies were 0.5 eV off for Schottky and Frenkel pairs, nearly all in halides, and a like calculation of neutral oxygen vacancies was 0.8 eV off."}, "notes": ["Charges from +1 to −1 were calculated, in a supercell of 48 atoms whose images lie 10.2 Å apart. There, at one mean-value k-point, away from Γ, VASP relaxed eight defect structures with PBEsol, and then, with r²SCAN+rVV10, the best at each charge that the defect held. A relaxation stops, often at its first step in the second functional, once it is predicted to gain under 4 meV more in the first or 8 meV in the second, and that gain is counted. One that runs out of steps may have up to 50 meV left. The size correction (after Kumagai and Oba) uses a static permittivity of 38 to 106 by axis, from our DFT code's perturbation theory with r²SCAN. That functional gives this crystal a direct gap of only 0.35 eV, so the permittivity is a rough one, from a coarse k-mesh that avoids the points of high symmetry. Of two sites it is on the one that is lowest at a charge of −1, by 0.10 eV in PBEsol. Its other charges were started only there, and on another site its levels may differ.", "The remaining notes are on the crystal's structure and ground state.", "The ground state's two gaps alone don't show whether spin–orbit coupling has inverted the bands."], "caution": "Some of these results are doubtful; see the notes after them.", "structure": {"cell": {"a": 8.236, "c": 10.785}, "sites": [["Ge", "3a", 0, 0, 0], ["Ge", "9b", 0.1575, 0.8425, 0.3335], ["Te", "9b", 0.1664, 0.8336, 0.802], ["Se", "3a", 0, 0, 0.4559]], "relaxed_in": "r²SCAN+rVV10", "starting_structure": "an ordered model of a disordered alloy, made by putting other elements into a structure from the Materials Project or the Crystallography Open Database and relaxing it with the learned potential PET-OMat"}, "values": {"host_band_gap_eV": 0.48, "stable_charges": null, "transition_levels": [{"charges": "+1/0", "above_valence_band_eV": null, "below_conduction_band_eV": null}, {"charges": "0/-1", "above_valence_band_eV": null, "below_conduction_band_eV": null}], "formation_energy_with_fermi_level_at_valence_band_top_eV": {"+1": 0.56, "0": null, "-1": 0.86}, "formation_energy_with_fermi_level_in_mid_gap_eV": null, "growth_for_these_energies": {"favours_the_defect": "most", "chemical_potentials_from_elements_at_0_K_eV": {"Ga": -1.01, "Ge": 0.0}, "in_equilibrium_with": ["the phases into which the crystal would decompose, in its place", "elemental Ge", "solid GeTe from Alexandria", "solid Ga₂Se₃ from the Materials Project"]}, "unpaired_electrons": {"+1": 0, "0": 1, "-1": 0}}, "ground_state": {"method": "r²SCAN+rVV10", "program": "our DFT code", "energy_above_hull_meV_per_atom": 47, "magnetic_order": "none"}, "notes_on_the_results": {"notes": ["Aligned by the mean electrostatic potential, HSE06's valence-band top lies 0.07 eV below r²SCAN+rVV10's, and its conduction-band bottom 0.09 eV above r²SCAN+rVV10's, whose gap is 0.33 eV with the supercell's settings. These values leave out spin–orbit coupling, which narrows the ground state's gap by 0.06 eV. Unless it is said below, a deep level stays put while those edges move, so its depth changes by that edge's shift.", "At a charge of +1 the hole has a wide orbital made of the band's own states, so that hole's energy is counted from the valence-band top, and moves with it from r²SCAN to HSE06.", "At a charge of −1, it has 1 Se at 2.73 Å and 4 Te at 2.84 to 3.14 Å, where Ge had 1 Se at 2.61 Å and 4 Te at 2.84 to 3.15 Å. At a charge of +1, it has 1 Se at 2.50 Å and 3 Te at 2.70 to 2.81 Å, where Ge had 1 Se at 2.61 Å and 4 Te at 2.84 to 3.15 Å, and lies 0.4 Å off the site.", "These energies put the crystal 47 meV per atom above its competing phases of other formulas, so it is taken as level with them, which narrows the chemical potentials' range or fixes them.", "The charge 0 may be stable, since it gives way only to a state with a further hole in a wide orbital, which so small a cell favours. So its energy and levels aren't settled. That charge may be the lowest in mid-gap, so the energy there isn't settled.", "These numbers aren't settled, and are only for information. The charges that came out stable are +1 and −1. With the Fermi level at the valence-band top, the formation energy came out at 0.72 eV at a charge of 0. Counted from the valence-band top, the runs put the level (+1/−1) at 0.15 eV. In mid-gap the formation energy came out at 0.62 eV.", "Its structure at a charge of 0 isn't described here, and may differ by bonds that are broken or made. Only the nearest neighbours are listed, so longer bonds may be left out.", "The remaining notes are on the crystal's structure and ground state.", "In r²SCAN+rVV10, a gap as narrow as this crystal's is often half the real one, or less."]}, "run_times": {"this_property": ["Our DFT code, r²SCAN single point, 2 runs (8 atoms): 6 s (54 k-points) and 7 s (196 k-points) on 4 vCPUs (AMD EPYC).", "Our DFT code, r²SCAN single point with band energies, 4 runs (8 atoms, 108 k-points): from 9 s (bands at 28 k-points) to 20 s (bands at 101 k-points) on 4 vCPUs (AMD EPYC), summing to 49 s.", "Our DFT code, HSE06 single point with band energies (8 atoms, 80 k-points, bands at 3 k-points): 69 s on 16 vCPUs (AMD EPYC).", "Our DFT code, r²SCAN DFPT permittivity and Born charges with their ground state (8 atoms, 50 k-points): 2.4 min on 4 vCPUs (AMD EPYC).", "Our DFT code, r²SCAN DFPT Γ-point phonons with their ground state (8 atoms, 50 k-points): 22 s on 16 vCPUs (AMD EPYC).", "pydefect, finite-size charge corrections, 7 runs: 2 s each on 4 vCPUs, summing to 14 s.", "Its runs, timed or not, include those on the perfect crystal, and any on an element, but not those behind its hull of competing phases."]}}